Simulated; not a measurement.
{"formula": "TiCl4", "space_group": "P2_1/c", "property": "relaxed structure and ground state", "method": {"name": "MS2", "program": "VASP 6.6.1", "in_general": "The crystal is relaxed with density functional theory in VASP, a plane-wave PAW code, using MS2, a meta-GGA functional, with spin. DFT starts from a learned potential's guess (PET-MAD or PET-OMat) where that lies near the starting structure, and from the starting structure too where the guess goes far. A few collinear magnetic orders are tried wherever a moment survives, and the relaxation keeps the starting symmetry unless such an order lowers it. All this is at 0 K, for perfectly ordered crystals, without zero-point energy, spin–orbit coupling, a Hubbard U or long-range dispersion forces. VASP gives the energies, forces and stresses, and our own optimiser moves the atoms and the cell, with the stress corrected for the finite cutoff. In our tests, runs on one structure settled in states up to 0.17 eV per atom apart, and volumes were up to 8% too small."}, "structure": {"cell": {"a": 10.187, "b": 6.817, "c": 10.212, "beta": 102.33}, "sites": [["Ti", "4e", 0.2492, 0.074, 0.363], ["Cl", "4e", 0.077, 0.0732, 0.1952], ["Cl", "4e", 0.1961, 0.5749, 0.0327], ["Cl", "4e", 0.3076, 0.1253, 0.9177], ["Cl", "4e", 0.4157, 0.5784, 0.805]], "relaxed_in": "MS2", "starting_structure": "a measured one from the Crystallography Open Database", "before_relaxation": {"space_group": "P2_1/c", "cell": {"a": 9.67, "b": 6.474, "c": 9.682, "beta": 102.17}, "sites": [["Ti", "4e", 0.2491, 0.0767, 0.3667], ["Cl", "4e", 0.0686, 0.0749, 0.1911], ["Cl", "4e", 0.1932, 0.5797, 0.0447], ["Cl", "4e", 0.3102, 0.1077, 0.9235], ["Cl", "4e", 0.4228, 0.5833, 0.8043]]}}, "values": {"volume_Å3_per_atom": 34.64, "density_g_per_cm3": 1.82, "formation_energy_eV_per_atom": -1.694, "band_gap_eV": 3.83, "least_direct_gap_eV": 3.86, "magnetic_order": "none"}, "measured": ["Measured at 150 K: a = 9.670 Å, b = 6.474 Å, c = 9.682 Å and β = 102.17° (Dawson et al., Acta Crystallographica E, 2002; COD 2201249). The relaxed volume is 16.9% larger. In the measured cell, the relaxed fractional coordinates put every atom within 0.13 Å of its measured place."], "notes_on_the_results": {"notes": ["Relaxed TiCl₄: space group P2_1/c, 20 atoms in the primitive cell, 34.64 Å³ per atom, 1.82 g/cm³", "Neighbours: Ti has 4 Cl (3 at 2.17 and 1 at 2.18 Å) [TiCl₄ tetrahedron]. Cl1 has 1 Ti at 2.17 Å. Cl2 has 1 Ti at 2.17 Å. Cl3 has 1 Ti at 2.17 Å. Cl4 has 1 Ti at 2.18 Å.", "The strongest bonds, judged by their lengths, form separate TiCl₄ groups, and the shortest contact between those is Cl–Cl at 3.96 Å.", "Formation energy: −1.694 eV per atom, from hcp Ti (space group P6_3/mmc) and Cl₂ molecules.", "Magnetism: no moments survive from a start with parallel spins.", "Band gap (MS2): 3.83 eV, indirect, from the zone-boundary point k = (0.5, 0, 0) to the zone-boundary point k = (0, 0.5, 0.5). The least direct gap is 3.86 eV, at the zone-boundary point k = (0, 0.5, 0.5). Here k is in the reciprocal axes of the conventional cell."]}, "run_times": {"this_calculation": ["VASP, MS2 single point (20 atoms, 12 k-points, spin-polarised, light settings): 13 min on 4 vCPUs (Intel Xeon).", "The learned potential PET-OMat, finite-difference Hessian to precondition DFT's relaxation, 2 runs (20 atoms): 10 to 12 s each on 4 vCPUs (AMD EPYC).", "VASP, MS2 relaxation, 2 runs (20 atoms): 6.8 min (12 k-points, 5 steps) and 29 min (32 k-points, 7 steps) on 16 vCPUs (Intel Xeon).", "VASP, MS2 single point with band energies (20 atoms, 18 k-points, bands at 99 k-points): 34 min on 16 vCPUs (Intel Xeon).", "Together these used 20 vCPU-hours."]}}